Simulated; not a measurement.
{"formula": "Ba2Au3Sb", "space_group": "Fmmm", "property": "relaxed structure and formation energy", "method": {"name": "r²SCAN", "program": "dft", "known_error": "On alloys and other crystals with few anions or none in our tests, it missed measured formation enthalpies by 0.05 eV per atom and volumes by 1.5% on average. Its competing phases and elements may have used any of our builds. Put on one zero, their energies agreed within 0.13 meV per atom in nine of ten, but about one magnetic run in fifty ended in another state."}, "notes": ["A learned potential took the relaxation's first steps, and DFT finished it. No distortion of lower symmetry was looked for, except any that an order of spins or orbitals brings, so the crystal may be unstable against one.", "The values with spin–orbit coupling rest on a further run, with no atom moved. All the others leave it out.", "The hull is built from a list of measured and predicted phases of these elements, in the same method. Most of those were relaxed by a learned potential and then loosely by DFT, which in a few left the potential's cell as it was.", "In our tests the cohesive energies of 22 transition metals missed by 0.4 eV per atom on average, and a compound carries its elements' errors in proportion.", "The states at the Fermi level are averaged over about 0.1 eV.", "A label such as Ba1 counts that element's sites, in the structure's order.", "The formation energy is relative to bcc Ba, fcc Au and rhombohedral Sb.", "Our list of phases has no other structure of this formula, so none was compared."], "values": {"formation_energy_eV_per_atom": -0.897, "energy_above_hull_meV_per_atom": 50, "cohesive_energy_eV_per_atom": 3.71, "band_gap_eV": 0.0, "states_at_fermi_level_per_eV_per_atom": 0.32, "unenhanced_sommerfeld_coefficient_mJ_per_K2_per_mol_of_atoms": 0.76, "density_g_per_cm3": 9.11, "volume_Å3_per_atom": 30.01, "magnetic_order": "none", "formation_energy_with_spin_orbit_eV_per_atom": -0.89, "band_gap_with_spin_orbit_eV": 0.0, "states_at_fermi_level_with_spin_orbit_per_eV_per_atom": 0.34, "dimensions_of_bonding": 3, "is_polar": false, "nearest_neighbours_Å": {"Au–Au": 2.78, "Au–Sb": 2.78, "Ba–Au": 3.49}, "neighbours": {"Ba1": "8 Au (4 at 3.56 and 4 at 3.58 Å) and 4 Sb at 3.58 Å", "Ba2": "10 Au (4 at 3.49, 2 at 3.50 and 4 at 3.64 Å) and 2 Sb at 3.62 Å", "Au1": "2 Au at 2.80 Å, 1 Sb at 2.82 Å and 6 Ba (2 at 3.50 and 4 at 3.56 Å)", "Au2": "1 Sb at 2.78 Å, 2 Au at 2.78 and 2.80 Å and 6 Ba (2 at 3.49, 2 at 3.58 and 2 at 3.64 Å)", "Sb": "3 Au (2 at 2.78 and 1 at 2.82 Å) and 6 Ba (4 at 3.58 and 2 at 3.62 Å)"}, "lowest_mixture_of_other_formulas": [{"formula": "BaAu2", "space_group": "P6/mmm", "share_of_atoms": 0.5, "formation_energy_eV_per_atom": -0.816, "structure_is_from": "the Materials Project"}, {"formula": "BaAuSb", "space_group": "P6_3/mmc", "share_of_atoms": 0.5, "formation_energy_eV_per_atom": -1.077, "structure_is_from": "the Materials Project"}], "energy_above_that_mixture_meV_per_atom": 50}, "structure": {"cell": {"a": 8.882, "b": 9.66, "c": 16.786}, "sites": [["Ba", "8f", 0.25, 0.25, 0.25], ["Ba", "8g", 0.2366, 0, 0], ["Au", "8i", 0, 0, 0.167], ["Au", "16m", 0, 0.2499, 0.4171], ["Sb", "8i", 0, 0, 0.3351]], "relaxed_in": "r²SCAN", "before_relaxation": {"source": "a calculated one from the Alexandria database", "space_group": "Fmmm", "cell": {"a": 8.938, "b": 9.755, "c": 17.003}, "sites": [["Ba", "8f", 0.25, 0.25, 0.25], ["Ba", "8g", 0.2362, 0, 0], ["Au", "8i", 0, 0, 0.1676], ["Au", "16m", 0, 0.2491, 0.4171], ["Sb", "8i", 0, 0, 0.3352]]}}, "notes_on_the_results": {"notes": ["The relaxed crystal is itself among the listed phases, one from Alexandria.", "No lower state came from starting with parallel spins."]}, "run_times": {"relaxation_and_ground_state": ["The learned potential PET-MAD, first guess at the structure, which DFT may not use (12 atoms): 12 s on 4 vCPUs (AMD EPYC).", "r²SCAN single point, 2 runs (12 atoms): 11 s (135 k-points, light settings) and 12 s (32 k-points, spin-polarised) on 4 vCPUs (AMD EPYC).", "r²SCAN single point, 3 runs (12 atoms): from 10 s to 14 s (both of those: 135 k-points, spin-polarised, light settings) on 16 vCPUs (AMD EPYC), summing to 36 s.", "r²SCAN relaxation (12 atoms, 128 k-points, 5 steps): 10 s on 16 vCPUs (AMD EPYC).", "r²SCAN single point with band energies (12 atoms, 128 k-points, bands at 110 k-points): 20 s on 16 vCPUs (AMD EPYC).", "r²SCAN single point with density of states (12 atoms, 63 k-points, 504-point k-mesh for the density of states): 13 s on 16 vCPUs (AMD EPYC).", "r²SCAN+SOC single point with density of states (12 atoms, 63 k-points, 504-point k-mesh for the density of states): 43 s on 16 vCPUs (AMD EPYC).", "Together these used 35 vCPU-minutes."]}}